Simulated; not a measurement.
{"material": "amorphous Si₃₈Zr₃₆La₂₆ oxide", "nominal_atomic_percent": {"La": 9.06, "O": 65.16, "Si": 13.24, "Zr": 12.54}, "how_its_cells_were_made": "The learned potential PET-MAD-S 1.6 cooled 6 melts of about 100 atoms (starting temperature 3800 to 4400 K) at 83 to 97 K/ps, with its pressure corrected to DFT's, to 45% of their starting temperature, and then to 300 K in a few ps. VASP, in r²SCAN+rVV10 without spin, then relaxed each glass's atoms and volume at 0 K. Springs kept the hot anions from pairing. So fast a quench leaves more disorder than a real glass has, and the composition may really crystallise or unmix.", "cell": "Number 3 of 6. One cell's values scatter about the glass's.", "atoms_in_the_cell": {"La": 10, "O": 67, "Si": 13, "Zr": 13}, "structure": {"method": "A learned potential's quench, last relaxed in r²SCAN+rVV10 by our DFT code.", "cubic_cell_side_angstrom": 11.127, "positions_angstrom": {"La": [[1.16, 4.61, 6.57], [10.38, 7.61, 5.82], [0.95, 1.98, 1.78], [7.84, 4.68, 7.43], [8.55, 10.36, 3.76], [5.19, 9.75, 5.75], [8.97, 7.53, 1.11], [6.34, 1.14, 8.44], [3.47, 8.3, 9.83], [4.87, 4.14, 11.09]], "O": [[3.24, 2.99, 2.39], [4.99, 7.16, 8.23], [4.27, 9.05, 0.82], [10.36, 3.19, 2.89], [6.51, 6.55, 3.68], [6.84, 9.99, 7.72], [4.54, 2.07, 9.86], [7.12, 0.75, 11.11], [11.07, 0.7, 3.65], [3.01, 3.38, 7.07], [4.34, 7.36, 5.64], [4.91, 2.14, 4.33], [5.88, 7.76, 10.52], [1.71, 8.56, 5.79], [10.5, 6.0, 7.7], [8.27, 2.59, 8.78], [7.88, 9.47, 10.14], [0.91, 8.86, 8.27], [2.71, 0.06, 3.32], [1.54, 2.93, 4.36], [6.53, 0.14, 4.76], [9.43, 9.12, 8.0], [7.12, 8.74, 5.06], [3.33, 4.77, 4.61], [6.88, 3.95, 3.81], [1.4, 4.66, 2.52], [6.39, 5.25, 9.42], [8.57, 5.44, 2.4], [10.69, 10.11, 10.16], [2.46, 4.15, 0.01], [0.81, 10.74, 1.21], [7.55, 7.43, 8.49], [3.82, 6.37, 0.12], [0.02, 3.42, 11.12], [8.86, 1.43, 5.23], [3.48, 9.32, 7.66], [5.6, 2.42, 1.47], [0.8, 6.28, 4.59], [10.38, 9.75, 5.14], [4.04, 8.6, 3.34], [9.02, 7.68, 3.72], [1.25, 3.15, 8.82], [2.76, 6.18, 7.32], [3.27, 0.63, 0.75], [1.43, 8.79, 3.31], [2.44, 0.51, 9.36], [6.59, 2.8, 6.5], [6.01, 5.45, 1.58], [7.8, 1.4, 2.62], [8.17, 6.41, 5.81], [9.46, 9.83, 1.46], [5.66, 10.96, 2.02], [10.02, 1.13, 0.31], [7.83, 3.18, 0.61], [1.82, 8.15, 0.49], [10.96, 6.39, 1.57], [5.29, 5.1, 6.71], [6.82, 8.47, 1.71], [0.84, 5.59, 9.9], [10.31, 7.54, 9.88], [9.34, 4.98, 9.81], [10.16, 4.35, 5.22], [1.71, 10.9, 6.53], [3.17, 6.45, 2.52], [0.53, 2.13, 6.57], [4.84, 10.63, 9.99], [4.31, 1.25, 6.99]], "Si": [[7.02, 5.19, 2.84], [7.64, 7.31, 4.58], [6.23, 6.84, 9.26], [4.3, 6.37, 6.94], [1.21, 3.96, 10.17], [10.48, 5.99, 9.31], [7.85, 9.07, 8.58], [2.0, 9.41, 7.14], [10.63, 8.96, 9.1], [2.5, 3.91, 3.51], [10.46, 10.72, 0.53], [7.1, 1.82, 1.22], [3.75, 0.71, 10.31]], "Zr": [[5.01, 7.38, 1.8], [7.1, 2.04, 4.54], [1.86, 6.13, 1.0], [2.72, 7.25, 4.34], [6.25, 9.95, 0.36], [1.04, 10.41, 4.52], [2.26, 1.59, 7.63], [4.36, 1.19, 2.61], [10.59, 2.35, 4.87], [9.25, 2.87, 10.47], [2.53, 9.63, 1.81], [4.61, 3.25, 5.97], [10.53, 5.11, 3.21]]}}, "density": {"method": "The volume that VASP's r²SCAN+rVV10 gave after the learned potential's quench.", "known_error": "It was 4% from the measured density (root mean square) in 45 oxide glasses and dense films.", "g_per_cm3": 4.84}, "thermal_conductivity": {"method": "Calculated by the harmonic theory of Allen and Feldman, in r²SCAN+rVV10 without spin, by our plane-wave PAW DFT code. That relaxed the cell's atoms again at its volume, to 0.003 eV/Å, and found its force constants by perturbation theory, at 500 eV and Γ. They were interpolated to 4×4×4 wavevectors, with the long-ranged forces of the Born charges. A mode's diffusivity sums its couplings to the others by the heat flux, and we gave that sum's delta function a Gaussian's standard deviation of 1.1 meV, which is four spacings of the lower half of the modes. The modes have Bose–Einstein statistics, and the structure is frozen at every temperature. Anharmonicity, the long free paths of sound waves, any electrons' heat and a film's interfaces are left out.", "known_error": "It usually reads low, and it failed its check on films. For about 55 bulk oxide glasses at room temperature, it gave a median 0.8 of the measured value, and 0.65 to 1.1 for eight in ten. About a quarter of those were measured as diffusivities, which we multiplied by our own heat capacities. For 19 oxide and nitride films the median was 0.8 too, but that range was 0.5 to 1.6, and it predicted the changes between one laboratory's films no better than assuming none. In–Zn and In–Ga–Zn oxides read 0.45 to 0.75, and no oxide of Hf or Zr could be checked. Other temperatures are nearly unchecked, and the cold values can be much lower still, as Si₃N₄'s was at 100 K.", "cautions": ["Some of these results are doubtful; see the notes after them."], "at_300_k_w_per_m_k": 0.778, "along_x_y_and_z_at_300_k_w_per_m_k": [0.774, 0.85, 0.709], "by_temperature_w_per_m_k": {"100 K": 0.406, "150 K": 0.554, "200 K": 0.657, "250 K": 0.728, "300 K": 0.778, "400 K": 0.84, "500 K": 0.876, "600 K": 0.898}, "notes_on_the_results": {"cautions": ["In this cell, some interpolated modes away from Γ are imaginary, and are left out."]}}, "dielectric_response": {"method": "Perturbation theory in r²SCAN+rVV10 by our DFT code, on a shifted 2×2×2 mesh, with the ions' part from the harmonic modes at Γ. One soft mode can dominate that part in a cell.", "known_error": "These weren't themselves checked against measurements. In 356 oxide cells both constants were a median 2% above those of a method in VASP, whose static constant erred by about 25% against measured oxides. That one was 1.6 to 1.8 times too high for five of nine films with much La or Zr, and only 0.4 to 0.6 of the four highest measured constants, those of Nb₂O₅, SrTa₂O₆, LaLuO₃ and a bismuth borate.", "electronic_dielectric_constant": 3.72, "static_dielectric_constant": 19.2, "mean_born_charges_e": {"La": 4.17, "O": -2.22, "Si": 3.4, "Zr": 4.84}}, "run_times": ["r²SCAN+rVV10 relaxation, perturbation theory with a field and Allen–Feldman sums in our DFT code (103 atoms): 554 s on 16 vCPUs (AMD EPYC)."]}